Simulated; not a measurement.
{"formula": "Y2Ga3Al3(BO3)8", "space_group": "P1", "property": "electric field gradients and quadrupole couplings", "method": {"name": "r²SCAN", "program": "dft", "known_error": "In our tests on 74 crystals, 83 quadrupole couplings of various elements lay typically 10% from the measured ones, and within 25% four times in five, though small ones can be far off."}, "notes": ["The gradients are for atoms at rest. Vzz is the tensor's principal value of largest size. A coupling is the size of eQVzz/h, for the isotope's tabulated quadrupole moment Q (Stone, IAEA, INDC(NDS)-0833, 2021). A site's number counts its element's sites in the structure's order.", "The remaining notes are on the crystal's structure and ground state.", "The gap in r²SCAN is typically 20 to 30% too narrow, by our tests."], "caution": "Some of these results are doubtful; see the notes after them.", "values": {"sites": {"Y1": {"Vzz_1e21_V_per_m2": -5.31, "asymmetry": 0.2}, "Y2": {"Vzz_1e21_V_per_m2": -4.71, "asymmetry": 0.09}, "Ga1": {"Vzz_1e21_V_per_m2": -1.61, "asymmetry": 0.42, "isotope": "69Ga", "quadrupole_coupling_size_MHz": 6.65, "highest_NQR_line_MHz": 3.42}, "Ga2": {"Vzz_1e21_V_per_m2": -1.86, "asymmetry": 0.58, "isotope": "69Ga", "quadrupole_coupling_size_MHz": 7.68, "highest_NQR_line_MHz": 4.05}, "Ga3": {"Vzz_1e21_V_per_m2": -1.67, "asymmetry": 0.15, "isotope": "69Ga", "quadrupole_coupling_size_MHz": 6.89, "highest_NQR_line_MHz": 3.46}, "Al1": {"Vzz_1e21_V_per_m2": -0.24, "asymmetry": 0.65, "Vzz_axis": "at 42° to its shortest bond (to O)", "isotope": "27Al", "quadrupole_coupling_size_MHz": 0.859, "highest_NQR_line_MHz": 0.241}, "Al2": {"Vzz_1e21_V_per_m2": -0.33, "asymmetry": 0.84, "Vzz_axis": "at 20° to its shortest bond (to O)", "isotope": "27Al", "quadrupole_coupling_size_MHz": 1.16, "highest_NQR_line_MHz": 0.316}, "Al3": {"Vzz_1e21_V_per_m2": -0.25, "asymmetry": 0.99, "isotope": "27Al", "quadrupole_coupling_size_MHz": 0.883, "highest_NQR_line_MHz": 0.234}, "B1": {"Vzz_1e21_V_per_m2": 2.81, "asymmetry": 0.07, "isotope": "11B", "quadrupole_coupling_size_MHz": 2.76, "highest_NQR_line_MHz": 1.38}, "B2": {"Vzz_1e21_V_per_m2": 2.92, "asymmetry": 0.01, "isotope": "11B", "quadrupole_coupling_size_MHz": 2.87, "highest_NQR_line_MHz": 1.43}, "B3": {"Vzz_1e21_V_per_m2": 2.81, "asymmetry": 0.07, "isotope": "11B", "quadrupole_coupling_size_MHz": 2.76, "highest_NQR_line_MHz": 1.38}, "B4": {"Vzz_1e21_V_per_m2": 2.82, "asymmetry": 0.07, "isotope": "11B", "quadrupole_coupling_size_MHz": 2.77, "highest_NQR_line_MHz": 1.38}, "B5": {"Vzz_1e21_V_per_m2": 2.81, "asymmetry": 0.08, "isotope": "11B", "quadrupole_coupling_size_MHz": 2.76, "highest_NQR_line_MHz": 1.38}, "B6": {"Vzz_1e21_V_per_m2": 2.92, "asymmetry": 0.01, "isotope": "11B", "quadrupole_coupling_size_MHz": 2.87, "highest_NQR_line_MHz": 1.43}, "B7": {"Vzz_1e21_V_per_m2": 2.82, "asymmetry": 0.07, "isotope": "11B", "quadrupole_coupling_size_MHz": 2.76, "highest_NQR_line_MHz": 1.38}, "B8": {"Vzz_1e21_V_per_m2": 2.82, "asymmetry": 0.05, "isotope": "11B", "quadrupole_coupling_size_MHz": 2.77, "highest_NQR_line_MHz": 1.38}, "O1": {"Vzz_1e21_V_per_m2": -9.05, "asymmetry": 0.47, "isotope": "17O", "quadrupole_coupling_size_MHz": 5.6, "highest_NQR_line_MHz": 1.62}, "O2": {"Vzz_1e21_V_per_m2": -6.33, "asymmetry": 0.96, "isotope": "17O", "quadrupole_coupling_size_MHz": 3.92, "highest_NQR_line_MHz": 1.04}, "O3": {"Vzz_1e21_V_per_m2": -7.28, "asymmetry": 0.48, "isotope": "17O", "quadrupole_coupling_size_MHz": 4.51, "highest_NQR_line_MHz": 1.3}, "O4": {"Vzz_1e21_V_per_m2": -6.63, "asymmetry": 0.7, "isotope": "17O", "quadrupole_coupling_size_MHz": 4.11, "highest_NQR_line_MHz": 1.14}, "O5": {"Vzz_1e21_V_per_m2": -7.29, "asymmetry": 0.77, "isotope": "17O", "quadrupole_coupling_size_MHz": 4.52, "highest_NQR_line_MHz": 1.24}, "O6": {"Vzz_1e21_V_per_m2": -6.56, "asymmetry": 0.91, "isotope": "17O", "quadrupole_coupling_size_MHz": 4.06, "highest_NQR_line_MHz": 1.09}, "O7": {"Vzz_1e21_V_per_m2": -6.21, "asymmetry": 0.98, "isotope": "17O", "quadrupole_coupling_size_MHz": 3.85, "highest_NQR_line_MHz": 1.02}, "O8": {"Vzz_1e21_V_per_m2": -8.65, "asymmetry": 0.55, "isotope": "17O", "quadrupole_coupling_size_MHz": 5.35, "highest_NQR_line_MHz": 1.53}, "O9": {"Vzz_1e21_V_per_m2": -7.19, "asymmetry": 0.79, "isotope": "17O", "quadrupole_coupling_size_MHz": 4.45, "highest_NQR_line_MHz": 1.22}, "O10": {"Vzz_1e21_V_per_m2": -7.34, "asymmetry": 0.8, "isotope": "17O", "quadrupole_coupling_size_MHz": 4.54, "highest_NQR_line_MHz": 1.24}, "O11": {"Vzz_1e21_V_per_m2": -8.9, "asymmetry": 0.5, "isotope": "17O", "quadrupole_coupling_size_MHz": 5.51, "highest_NQR_line_MHz": 1.58}, "O12": {"Vzz_1e21_V_per_m2": -6.55, "asymmetry": 0.74, "isotope": "17O", "quadrupole_coupling_size_MHz": 4.05, "highest_NQR_line_MHz": 1.12}, "O13": {"Vzz_1e21_V_per_m2": -6.27, "asymmetry": 0.98, "isotope": "17O", "quadrupole_coupling_size_MHz": 3.88, "highest_NQR_line_MHz": 1.03}, "O14": {"Vzz_1e21_V_per_m2": -9.63, "asymmetry": 0.35, "isotope": "17O", "quadrupole_coupling_size_MHz": 5.96, "highest_NQR_line_MHz": 1.75}, "O15": {"Vzz_1e21_V_per_m2": -6.79, "asymmetry": 0.64, "isotope": "17O", "quadrupole_coupling_size_MHz": 4.21, "highest_NQR_line_MHz": 1.18}, "O16": {"Vzz_1e21_V_per_m2": -6.69, "asymmetry": 0.69, "isotope": "17O", "quadrupole_coupling_size_MHz": 4.14, "highest_NQR_line_MHz": 1.15}, "O17": {"Vzz_1e21_V_per_m2": -7.23, "asymmetry": 0.81, "isotope": "17O", "quadrupole_coupling_size_MHz": 4.47, "highest_NQR_line_MHz": 1.22}, "O18": {"Vzz_1e21_V_per_m2": -6.41, "asymmetry": 0.96, "isotope": "17O", "quadrupole_coupling_size_MHz": 3.97, "highest_NQR_line_MHz": 1.06}, "O19": {"Vzz_1e21_V_per_m2": -6.98, "asymmetry": 0.84, "isotope": "17O", "quadrupole_coupling_size_MHz": 4.32, "highest_NQR_line_MHz": 1.17}, "O20": {"Vzz_1e21_V_per_m2": -8.12, "asymmetry": 0.68, "isotope": "17O", "quadrupole_coupling_size_MHz": 5.03, "highest_NQR_line_MHz": 1.4}, "O21": {"Vzz_1e21_V_per_m2": -6.9, "asymmetry": 0.86, "isotope": "17O", "quadrupole_coupling_size_MHz": 4.27, "highest_NQR_line_MHz": 1.16}, "O22": {"Vzz_1e21_V_per_m2": -6.59, "asymmetry": 0.9, "isotope": "17O", "quadrupole_coupling_size_MHz": 4.08, "highest_NQR_line_MHz": 1.1}, "O23": {"Vzz_1e21_V_per_m2": -8.91, "asymmetry": 0.49, "isotope": "17O", "quadrupole_coupling_size_MHz": 5.51, "highest_NQR_line_MHz": 1.58}, "O24": {"Vzz_1e21_V_per_m2": -6.03, "asymmetry": 0.98, "isotope": "17O", "quadrupole_coupling_size_MHz": 3.73, "highest_NQR_line_MHz": 0.992}}}, "structure": {"cell": {"a": 5.924, "b": 5.945, "c": 11.177, "alpha": 98.12, "beta": 97.99, "gamma": 104.19}, "sites": [["Y", "1a", -0.0018, -0.0009, -0.0008], ["Y", "1a", 0.4986, 0.4968, 0.499], ["Ga", "1a", 0.2219, 0.6699, 0.2254], ["Ga", "1a", 0.4483, 0.5519, 0.999], ["Ga", "1a", 0.7234, 0.1708, 0.7224], ["Al", "1a", 0.331, 0.7772, 0.7759], ["Al", "1a", 0.8307, 0.2752, 0.279], ["Al", "1a", 0.945, 0.0551, 0.499], ["B", "1a", 0.0268, 0.5854, 0.5277], ["B", "1a", 0.2493, 0.2497, 0.7476], ["B", "1a", 0.3038, 0.1929, 0.2505], ["B", "1a", 0.4159, 0.9731, 0.4731], ["B", "1a", 0.5288, 0.0815, 0.0286], ["B", "1a", 0.7516, 0.7514, 0.2531], ["B", "1a", 0.8069, 0.6966, 0.749], ["B", "1a", 0.9194, 0.4714, 0.9723], ["O", "1a", 0.0312, 0.1753, 0.6714], ["O", "1a", 0.0337, 0.7864, 0.8125], ["O", "1a", 0.1376, 0.5428, 0.0464], ["O", "1a", 0.1545, 0.3371, 0.255], ["O", "1a", 0.2095, 0.9697, 0.1833], ["O", "1a", 0.236, 0.6398, 0.6095], ["O", "1a", 0.2651, 0.1124, 0.4858], ["O", "1a", 0.3221, 0.473, 0.8188], ["O", "1a", 0.3631, 0.7601, 0.3957], ["O", "1a", 0.3827, 0.2263, 0.0154], ["O", "1a", 0.393, 0.0991, 0.7517], ["O", "1a", 0.4578, 0.8652, 0.9511], ["O", "1a", 0.5315, 0.2806, 0.3132], ["O", "1a", 0.5324, 0.68, 0.1783], ["O", "1a", 0.6401, 0.0506, 0.5421], ["O", "1a", 0.6552, 0.8387, 0.7507], ["O", "1a", 0.7146, 0.4725, 0.6826], ["O", "1a", 0.7365, 0.1366, 0.1113], ["O", "1a", 0.7748, 0.6169, 0.9838], ["O", "1a", 0.8271, 0.9737, 0.3256], ["O", "1a", 0.8654, 0.2605, 0.8935], ["O", "1a", 0.8858, 0.7353, 0.5132], ["O", "1a", 0.8919, 0.5972, 0.2538], ["O", "1a", 0.9523, 0.3633, 0.4546]], "relaxed_in": "r²SCAN", "starting_structure": "a calculated one from the Materials Project"}, "ground_state": {"method": "r²SCAN", "program": "dft", "energy_above_hull_meV_per_atom": 5, "magnetic_order": "none"}, "notes_on_the_results": {"notes": ["By Löwdin's projections, Al1's p orbital along the axis of Vzz holds 0.42 electrons, and the two across it 0.40 each on average; Al2's p orbital along the axis of Vzz holds 0.42 electrons, and the two across it 0.40 each on average; Al3's p orbital along the axis of Vzz holds 0.41 electrons, and the two across it 0.40 each on average. These counts move charge from anions to cations, so they compare only between sites with like neighbours, and to about 0.03 electron. In our tests an imbalance of under 0.2 electron followed the gradient poorly.", "Where the asymmetry is near 1, Vzz's sign and axis say little."]}, "run_times": {"this_property": ["r²SCAN single point with electric field gradients (40 atoms, 120 k-points): 40 s on 16 vCPUs (AMD EPYC).", "r²SCAN single point (40 atoms, 120 k-points): 58 s on 16 vCPUs (AMD EPYC).", "Together these used 26 vCPU-minutes."]}}